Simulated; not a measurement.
{"formula": "RbSCl3", "space_group": "P-1", "property": "spin–orbit splittings at the band edges", "method": {"name": "r²SCAN with spin–orbit coupling", "program": "dft", "known_error": "In our tests on 11 semiconductors with no atom heavier than tellurium, r²SCAN's split-off energies were typically 5% under the measured ones (in Carrier and Wei, arXiv:cond-mat/0403409), while its gaps are usually too narrow, and its spin splittings have had only one test against measurement (Sakano et al., arXiv:1205.3005)."}, "notes": ["The bands, and so the gap, were made self-consistent with spin–orbit coupling, with no atom moved.", "The crystal has an inversion, which with time reversal keeps every level twofold, so no band's spins are split.", "Coordinates of k are in the reciprocal axes of the conventional cell.", "The remaining notes are on the crystal's structure and ground state.", "The gap of a halide in r²SCAN+rVV10 is typically 25 to 35% too narrow, by our tests."], "caution": "The crystal's structure or ground state is in some doubt; see the notes after the results.", "structure": {"cell": {"a": 5.833, "b": 6.393, "c": 8.131, "alpha": 96.39, "beta": 101.77, "gamma": 96.55}, "sites": [["Rb", "2i", 0.2069, 0.263, 0.3446], ["S", "2i", 0.4842, 0.1531, 0.7483], ["Cl", "2i", 0.2322, 0.0909, 0.8961], ["Cl", "2i", 0.243, 0.7856, 0.488], ["Cl", "2i", 0.2852, 0.6149, 0.0805]], "relaxed_in": "r²SCAN+rVV10", "starting_structure": "a calculated one from the Alexandria database"}, "values": {"r²SCAN_gap_without_the_coupling_eV": 2.39, "r²SCAN_gap_with_the_coupling_eV": 2.39, "valence_top_at": "zone-boundary point k = (0, 0.5, −0.5)", "conduction_bottom_at": "near k = (0.29, −0.46, 0.17)", "valence_spin_splitting_meV": 0, "valence_spin_splitting_coefficient_α_eV_Å": 0, "conduction_spin_splitting_meV": 0, "conduction_spin_splitting_coefficient_α_eV_Å": 0}, "ground_state": {"method": "r²SCAN+rVV10", "program": "dft", "energy_above_hull_meV_per_atom": 110, "magnetic_order": "none"}, "notes_on_the_results": {"notes": ["Without the coupling, neither edge is a threefold level that lies clear of the other bands, so no split-off energy is given.", "The remaining notes are on the crystal's structure and ground state.", "The crystal's relaxation moved far from the starting structure.", "The crystal's strongest bonds, judged by their lengths, formed layers before its relaxation, and now form a three-dimensional network."]}, "run_times": {"this_property": ["r²SCAN single point (10 atoms, 40 k-points): 12 s on 4 vCPUs (Intel Xeon).", "r²SCAN single point (10 atoms, 144 k-points): 7 s on 16 vCPUs (Intel Xeon).", "r²SCAN single point with band energies, 2 runs (10 atoms, 40 k-points): 8 s (bands at 73 k-points) and 9 s (bands at 145 k-points) on 16 vCPUs (Intel Xeon).", "r²SCAN single point with band energies (10 atoms, 40 k-points, bands at 30 k-points): 17 s on 4 vCPUs (Intel Xeon).", "r²SCAN+SOC single point with band energies (10 atoms, 40 k-points, with a search for the band edges over many further k-points): 18 s on 16 vCPUs (Intel Xeon).", "Together these used 13 vCPU-minutes."]}}